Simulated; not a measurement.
{"material": "amorphous Zr₀.₈Be₀.₂O₁.₈ on GaN", "family": "amorphous insulators on GaN and silicon carbide", "design": {"channel": "GaN", "host": "Zr", "guest": "Be", "share": 0.2, "nitrogen": 0}, "what": "one cell of amorphous Zr₀.₈Be₀.₂O₁.₈", "formula": "Be7Zr28O63", "method": "Quenched from the melt with the learned potential PET-MAD, which also gave the vibrations, and relaxed with its cell in r²SCAN (our DFT code). The gap with vibrations is from one snapshot, so its difference from the gap at rest is noisy. A gap is at Γ. It passes over one filled level for every 20 anions, and up to as many empty ones that are spread over fewer than ten atoms. The optical permittivity is from r²SCAN in VASP.", "check_against_measurements": {"summary": "Barriers for holes were compared with 18 photoemission values from three groups, mostly of simple oxides on GaN. A change of insulator within one group's values was 0.63 eV off, against 1.03 eV for predicting no change, but among the metal oxides alone it was hardly better than predicting no change. Barriers for electrons failed the same check (1.6 eV off, no better than no change), and oxynitrides, the interface's own dipole and the other properties are unchecked.", "properties": {"barrier for holes": {"bar": "missed, with an error in a change of 0.63 eV, where 0.5 was allowed and predicting no change gives 1.03", "least_change_taken_as_resolved": "0.65 eV"}}, "failed": {"barrier for electrons": "an error in a change of 1.63 eV, against a bar of 0.50 and 1.60 for predicting no change"}}, "known_limit": "Against 12 measured cases on GaN and SiC, ten of this method's conduction edges were within about 0.8 eV, as often high as low. MgO's was about 3 eV too low, and that of an oxide of Al and Ti 1.5 eV too high. So a change in the barrier for electrons between insulators was no better than predicting none.", "caveats": ["By our own rule, a cell is partly crystallised if its cations' strongest Bragg peak is over half a perfect crystal's. Glassy ones have 0.15 to 0.4 of it, and some lie between.", "The hybrid's gaps of these glasses can miss those of real films by about 2 eV either way. Silica's is 9.9 eV against a measured 8.9 (Afanas'ev and Stesmans, 2000), and MgO's barriers on GaN are 2.3 eV for holes and 0.1 for electrons, against a measured 1.2 and 2.8 (Supardan and colleagues, 2019)."], "quench_ps": 14.1, "partly_crystallised": false, "density_g_cm3": 5.092, "optical_permittivity_zz": 4.399, "gap_ev": {"r2scan": 4.502, "hse06": 5.597, "dielectric_dependent_pbe0": 6.148, "dielectric_dependent_pbe0_with_vibrations": 5.729}, "cations": {"Be": {"anions_around": 3.857, "median_bond_angstrom": 1.609}, "Zr": {"anions_around": 6.536, "median_bond_angstrom": 2.13}}, "largest_force_left_ev_angstrom": 0.017, "structure_from_learned_potential": {"lattice_angstrom": [[10.598, 0.0, 0.0], [0.0, 10.598, 0.0], [0.0, 0.0, 10.598]], "sites_fractional": [["Be", 0.1994, 0.9255, 0.5892], ["O", 0.073, 0.487, 0.853], ["O", 0.5186, 0.3984, 0.233], ["O", 0.2261, 0.3707, 0.4751], ["Zr", 0.4165, 0.0808, 0.615], ["Zr", 0.715, 0.0153, 0.5727], ["Zr", 0.8243, 0.1919, 0.9292], ["Zr", 0.4121, 0.3035, 0.0913], ["O", 0.5534, 0.3763, 0.7074], ["O", 0.6823, 0.0452, 0.3701], ["O", 0.5295, 0.9198, 0.1695], ["Zr", 0.9178, 0.7717, 0.2666], ["O", 0.0328, 0.949, 0.2936], ["O", 0.9998, 0.4552, 0.485], ["O", 0.6136, 0.638, 0.5447], ["Zr", 0.6304, 0.8584, 0.312], ["Zr", 0.5582, 0.0377, 0.9203], ["O", 0.1197, 0.7941, 0.8785], ["Be", 0.6741, 0.5115, 0.493], ["Zr", 0.7804, 0.7646, 0.8389], ["O", 0.4722, 0.7336, 0.3421], ["O", 0.828, 0.3968, 0.839], ["O", 0.1765, 0.0109, 0.0769], ["O", 0.0363, 0.2259, 0.2956], ["Zr", 0.9333, 0.4637, 0.6752], ["Be", 0.1191, 0.8999, 0.1773], ["O", 0.5471, 0.9137, 0.5205], ["O", 0.804, 0.9238, 0.2005], ["Zr", 0.3725, 0.0203, 0.1636], ["Be", 0.6486, 0.3347, 0.5979], ["Be", 0.8371, 0.9697, 0.0596], ["O", 0.9655, 0.4911, 0.1888], ["O", 0.0434, 0.2951, 0.686], ["O", 0.6383, 0.2373, 0.9219], ["Zr", 0.5922, 0.2414, 0.3573], ["Zr", 0.3958, 0.3898, 0.5866], ["O", 0.2593, 0.8465, 0.2267], ["Zr", 0.0099, 0.1042, 0.662], ["O", 0.3486, 0.5702, 0.5275], ["O", 0.2913, 0.4575, 0.7471], ["Zr", 0.9025, 0.3967, 0.3352], ["O", 0.821, 0.8503, 0.4363], ["O", 0.7723, 0.4194, 0.586], ["O", 0.4109, 0.2166, 0.4689], ["O", 0.866, 0.6464, 0.6962], ["Zr", 0.2209, 0.197, 0.3975], ["Zr", 0.9287, 0.4817, 0.9998], ["O", 0.8465, 0.1192, 0.7601], ["O", 0.5039, 0.1645, 0.2083], ["O", 0.6418, 0.192, 0.5527], ["O", 0.7815, 0.2513, 0.2965], ["O", 0.1027, 0.6304, 0.6389], ["Zr", 0.2088, 0.6249, 0.8072], ["O", 0.5171, 0.6564, 0.1042], ["Zr", 0.221, 0.9507, 0.8813], ["Zr", 0.4798, 0.7158, 0.9178], ["O", 0.7447, 0.5003, 0.3552], ["O", 0.3847, 0.704, 0.7495], ["O", 0.8006, 0.8771, 0.6823], ["O", 0.3029, 0.9548, 0.7047], ["O", 0.3251, 0.0253, 0.3542], ["O", 0.1791, 0.0832, 0.5429], ["O", 0.3904, 0.901, 0.9622], ["O", 0.3374, 0.227, 0.707], ["O", 0.041, 0.7847, 0.1217], ["Zr", 0.9421, 0.7751, 0.5768], ["O", 0.2622, 0.8251, 0.4957], ["Zr", 0.6425, 0.5399, 0.1913], ["Be", 0.9963, 0.7832, 0.9791], ["O", 0.4049, 0.1334, 0.9947], ["Zr", 0.8783, 0.0712, 0.3073], ["O", 0.0174, 0.6952, 0.4109], ["Zr", 0.1888, 0.3102, 0.818], ["O", 0.2279, 0.3132, 0.0041], ["O", 0.8895, 0.8846, 0.9491], ["O", 0.4725, 0.437, 0.9751], ["Zr", 0.4585, 0.7292, 0.545], ["O", 0.2999, 0.6519, 0.9911], ["O", 0.059, 0.9086, 0.6446], ["Zr", 0.3413, 0.6798, 0.1854], ["O", 0.2373, 0.5662, 0.2802], ["O", 0.9085, 0.6593, 0.9508], ["O", 0.6415, 0.6201, 0.8596], ["O", 0.894, 0.0916, 0.507], ["O", 0.5645, 0.4018, 0.4788], ["O", 0.5628, 0.0493, 0.7313], ["O", 0.1253, 0.1122, 0.8354], ["Be", 0.2745, 0.8909, 0.3702], ["O", 0.7403, 0.4566, 0.0573], ["O", 0.7229, 0.0444, 0.0035], ["Zr", 0.6274, 0.4249, 0.8704], ["O", 0.6154, 0.8518, 0.89], ["O", 0.735, 0.7077, 0.2346], ["Zr", 0.1672, 0.5637, 0.4585], ["O", 0.2685, 0.2125, 0.2094], ["O", 0.925, 0.0974, 0.0973], ["Zr", 0.0982, 0.1911, 0.1054], ["O", 0.9862, 0.294, 0.988]]}, "structure_after_r2scan": {"lattice_angstrom": [[10.467, 0.056, 0.076], [0.056, 10.857, -0.28], [0.076, -0.28, 10.412]], "sites_fractional": [["Be", 0.2085, 0.9354, 0.5908], ["O", 0.0686, 0.4869, 0.8516], ["O", 0.5238, 0.387, 0.2303], ["O", 0.224, 0.3718, 0.4735], ["Zr", 0.42, 0.0943, 0.6069], ["Zr", 0.7182, 0.0084, 0.5731], ["Zr", 0.8136, 0.1973, 0.9466], ["Zr", 0.424, 0.2928, 0.081], ["O", 0.551, 0.3747, 0.7123], ["O", 0.687, 0.0449, 0.3676], ["O", 0.5257, 0.9091, 0.1714], ["Zr", 0.9225, 0.7707, 0.2659], ["O", 0.0375, 0.9529, 0.2974], ["O", 0.9969, 0.4608, 0.4881], ["O", 0.6114, 0.6284, 0.5613], ["Zr", 0.6364, 0.8593, 0.3077], ["Zr", 0.5539, 0.0266, 0.9135], ["O", 0.1201, 0.7998, 0.8742], ["Be", 0.6746, 0.504, 0.5041], ["Zr", 0.7815, 0.7569, 0.8348], ["O", 0.4905, 0.705, 0.3338], ["O", 0.8221, 0.3951, 0.8458], ["O", 0.174, 0.0065, 0.0781], ["O", 0.0369, 0.2272, 0.2937], ["Zr", 0.9274, 0.4559, 0.6808], ["Be", 0.1218, 0.901, 0.1765], ["O", 0.5588, 0.8999, 0.5064], ["O", 0.8088, 0.921, 0.1956], ["Zr", 0.3719, 0.0171, 0.1595], ["Be", 0.6445, 0.3254, 0.6], ["Be", 0.8354, 0.9701, 0.0542], ["O", 0.9628, 0.506, 0.1988], ["O", 0.0428, 0.2929, 0.6855], ["O", 0.6231, 0.2484, 0.9523], ["Zr", 0.5917, 0.233, 0.3512], ["Zr", 0.3959, 0.3952, 0.582], ["O", 0.2632, 0.8482, 0.2261], ["Zr", 0.0087, 0.1063, 0.6688], ["O", 0.3524, 0.568, 0.5178], ["O", 0.2889, 0.4621, 0.744], ["Zr", 0.8995, 0.4007, 0.3345], ["O", 0.8288, 0.8527, 0.4371], ["O", 0.7711, 0.4053, 0.5883], ["O", 0.4081, 0.2225, 0.4618], ["O", 0.8748, 0.6429, 0.6884], ["Zr", 0.2158, 0.1974, 0.3955], ["Zr", 0.9192, 0.489, 0.0088], ["O", 0.843, 0.1248, 0.7709], ["O", 0.5106, 0.1529, 0.1966], ["O", 0.6256, 0.1826, 0.5558], ["O", 0.7822, 0.2519, 0.3001], ["O", 0.1156, 0.6475, 0.6332], ["Zr", 0.2048, 0.6293, 0.8058], ["O", 0.5131, 0.6507, 0.094], ["Zr", 0.2197, 0.9552, 0.8773], ["Zr", 0.4786, 0.7171, 0.9138], ["O", 0.7448, 0.5076, 0.3654], ["O", 0.3814, 0.7047, 0.7445], ["O", 0.8036, 0.8737, 0.6831], ["O", 0.3125, 0.9682, 0.7051], ["O", 0.328, 0.0295, 0.3553], ["O", 0.1837, 0.0886, 0.5462], ["O", 0.3876, 0.8969, 0.9608], ["O", 0.3397, 0.2338, 0.7067], ["O", 0.047, 0.7854, 0.1187], ["Zr", 0.954, 0.7766, 0.5792], ["O", 0.2744, 0.8353, 0.4932], ["Zr", 0.624, 0.5512, 0.2156], ["Be", 0.9969, 0.7835, 0.9761], ["O", 0.3936, 0.1204, 0.9832], ["Zr", 0.8817, 0.072, 0.3055], ["O", 0.026, 0.697, 0.4074], ["Zr", 0.1904, 0.3193, 0.8182], ["O", 0.2277, 0.3134, 0.0052], ["O", 0.8878, 0.8794, 0.9448], ["O", 0.4551, 0.4355, 0.975], ["Zr", 0.4612, 0.7254, 0.5426], ["O", 0.2945, 0.656, 0.9866], ["O", 0.0665, 0.9175, 0.6482], ["Zr", 0.3357, 0.6783, 0.1794], ["O", 0.2387, 0.5632, 0.2725], ["O", 0.9092, 0.6594, 0.9505], ["O", 0.6404, 0.6163, 0.8566], ["O", 0.8933, 0.091, 0.5121], ["O", 0.5687, 0.3949, 0.4795], ["O", 0.5663, 0.043, 0.7261], ["O", 0.1221, 0.1211, 0.8503], ["Be", 0.2755, 0.8996, 0.3695], ["O", 0.7298, 0.4754, 0.069], ["O", 0.7179, 0.0445, 0.0013], ["Zr", 0.6195, 0.4286, 0.8806], ["O", 0.6138, 0.8471, 0.8815], ["O", 0.7415, 0.7064, 0.2337], ["Zr", 0.1679, 0.5599, 0.4536], ["O", 0.272, 0.2063, 0.2048], ["O", 0.9226, 0.0971, 0.094], ["Zr", 0.1021, 0.1905, 0.0954], ["O", 0.972, 0.3028, 0.0114]]}, "run_times": ["r²SCAN and HSE06 on the channel's crystal in our DFT code (4 atoms): 11 s on 16 vCPUs (Intel Xeon).", "melt, quench and vibrations of the glass with PET-MAD, 6 runs (98 atoms): 1,507 to 1,770 s each on 4 vCPUs (AMD EPYC).", "r²SCAN relaxation of the glass in our DFT code, 6 runs (98 atoms): 100 to 441 s each on 16 vCPUs (AMD EPYC, Intel Xeon).", "levels of the glass in our DFT code, once with HSE06 and twice with dielectric-dependent PBE0, 6 runs (98 atoms): 173 to 365 s each on 16 vCPUs (AMD EPYC, Intel Xeon).", "melt and quench of the insulator on the channel with PET-MAD, 10 runs (289 atoms): 825 to 2,373 s each on 16 vCPUs (AMD EPYC, Intel Xeon).", "r²SCAN relaxation of the stack in our DFT code, 10 runs (379 atoms): 349 to 1,138 s each on 16 vCPUs (AMD EPYC, Intel Xeon)."]}